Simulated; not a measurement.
{"formula": "Fr2K4Fe2O5", "space_group": "C2/m", "property": "refractive index and optical absorption", "method": {"name": "r²SCAN+U by independent particles, moved to HSE06's gap, without excitons, local fields, phonons or spin–orbit coupling", "program": "dft", "known_error": "We have no test on magnets, and in our tests on 54 other crystals with direct gaps over 1.2 eV, it missed the refractive index measured below the gap by 3% on average."}, "notes": ["In a magnet one shift for all transitions is crude, and those within an ion's own shell, which colour many such crystals, are missing.", "The onsets share the error of HSE06's gap. In our tests on 44 magnetic insulators of 3d metals, HSE06 missed the measured gap, mostly an edge of absorption, by 0.7 eV on average, and was usually too wide.", "The remaining notes are on the crystal's structure and ground state.", "Nearly all the compounds of Fr from which the hull is built are copies of like elements' compounds, so a missing competing phase is likelier than usual.", "In our tests on oxides, the gap in r²SCAN with a U missed measured ones by 0.5 eV on average, and was about as often too wide as too narrow.", "r²SCAN+U can choose the wrong magnetic order, or give one to a crystal that really has none."], "caution": "The crystal's structure or ground state is in some doubt; see the notes after the results.", "values": {"refractive_index_at_long_wavelengths": 1.85, "electronic_permittivity": 3.43, "refractive_index_at_589_nm": 1.92, "refractive_index_at_589_nm_by_polarisation": {"along b": 1.89, "at 44° from a": 1.91, "at 43° from c": 1.96}, "birefringence_at_long_wavelengths": 0.049, "birefringence_at_589_nm": 0.073, "abbe_number": 15, "onset_of_direct_absorption_at_1_per_μm_eV": 3.11, "onset_above_band_gap_eV": 0.49, "onset_of_direct_absorption_at_10_per_μm_eV": 3.61, "direct_absorption_at_589_nm_per_μm": 0, "efficiency_of_an_ideal_solar_cell_0.5_μm_thick_by_direct_absorption_percent": 2.8}, "structure": {"cell": {"a": 7.106, "b": 11.266, "c": 7.027, "beta": 91.36}, "sites": [["Fr", "4i", 0.3251, 0, 0.7017], ["K", "4g", 0, 0.2391, 0], ["K", "4h", 0, 0.2222, 0.5], ["Fe", "4i", 0.195, 0, 0.1922], ["O", "2a", 0, 0, 0], ["O", "8j", 0.2161, 0.3514, 0.7315]], "relaxed_in": "r²SCAN+U (U = 2.5 eV on Fe)", "starting_structure": "a guess, made by putting other elements into another crystal's structure, with its cell estimated from like compounds, by learned potentials and a fit to DFT's volumes"}, "ground_state": {"method": "r²SCAN+U", "program": "dft", "energy_above_hull_meV_per_atom": 0, "magnetic_order": "antiferromagnetic"}, "notes_on_the_results": {"notes": ["Every transition is moved up by 0.64 eV, which makes the least direct gap 3.03 eV, as in HSE06. The band gap in HSE06 is 2.62 eV, and without phonons nothing is absorbed between the two.", "The transition across r²SCAN+U's least direct gap, at Γ, is weak: its Kane energy 2|p|²/m is 0.35 eV, as a mean over polarisations. The first transition at that point whose mean Kane energy is 1 eV or more lies 1.98 eV higher.", "Some polarisation reaches 1 per μm at 3.06 eV, and at 3.40 eV all of them do, a spread of 0.34 eV. The first polarisation lies along b and the last at 43° from c, 90° apart.", "Up to 10 eV, the mean ε₂, smoothed by 0.1 eV, has peaks of 1.4 at 3.8 eV, 4.0 at 6.4 eV and 2.9 at 7.4 eV.", "Sunlight (AM1.5G) offers 4.8 mA/cm² above the band gap of 2.62 eV, of which a film 500 nm thick on a mirror, with no reflection at its front, absorbs 1.3 by direct transitions. With only the radiative loss of a perfect absorber with that gap, a film's efficiency would be 2.8%. With so indirect a gap a real film also absorbs with a phonon's help, as silicon does, and could be far more efficient.", "The remaining notes are on the crystal's structure and ground state.", "The lowest calculated mixture of competing phases rests on the fitted energy of Fe, with which that metal's compounds are usually off by 0.1 eV for each of its atoms, and seldom by over 0.3. Alloys and other metal-rich compounds of Fe are left out in r²SCAN+U, and one of them might lower the mixture."]}, "run_times": {"this_property": ["HSE06 single point with band energies, 2 runs (13 atoms, 30 k-points, bands at 5 k-points, spin-polarised): 50 to 55 s each on 32 vCPUs (Intel Xeon).", "PBEsol+U single point, 2 runs (13 atoms, 8 k-points, spin-polarised): 11 to 13 s each on 4 vCPUs (Intel Xeon).", "PBEsol+U search for the lowest filling of the orbitals (13 atoms, 8 k-points, spin-polarised, light settings): 8 s on 4 vCPUs (Intel Xeon).", "r²SCAN+U single point with independent-particle optics, 2 runs (13 atoms, 128 k-points, spin-polarised): 1.7 min (1 k-point for the optics, 32 empty bands) and 5.9 min (64 empty bands, k·p interpolation between the k-points) on 16 vCPUs.", "Together these used 3.0 vCPU-hours."]}}